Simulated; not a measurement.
{"formula": "CaYAuTe3", "space_group": "C2/m", "property": "orbital make-up of the electronic states", "method": {"name": "r²SCAN+rVV10, with Löwdin's projections of the states", "program": "our DFT code", "known_error": "In our tests on 61 crystals, our DFT code and VASP agreed within 0.05 eV on a centre and 1 point on a share nine times in ten, but another choice of orbitals often changes a share by 10 to 60% of itself, and typically moves a centre by 0.1 eV, or by 0.3 for an early metal's d and 0.7 for a metal's p."}, "notes": ["Our DFT code projects the states on free atoms' orbitals, made orthogonal by Löwdin's method, and our own script averages over energy, so counts and shares are approximate.", "A shell's centre is the mean energy of the middle 80% of its filled states, over all its element's atoms, and its marks are the means around their 10% and 90% points. Its count includes its share of the bonds, so a formally empty shell has one too.", "Energies are from the Fermi level, and states are counted down to −12 eV, or −17 for Y 4d, Te 5s and Te 5p. A shell may have gaps between its marks, so its centre is a mean and needn't be a level. Weight in a distant band can pull a mark far out, and the centre too.", "Densities of states are of both spins, and are converged to about 5%, except beside narrow peaks and in dips. Those at the Fermi level are averaged over about 0.1 eV, so beside a steep edge they take in its tail.", "The rest of the states lies in shells that aren't named, such as most elements' outer s, or in no orbital, as between the atoms. Most metals' empty p shells aren't projected on, so their neighbours' counts and shares take in part of that weight.", "The empty d shell of Ca is projected on for the shares, and not for the counts.", "The d shells of Ca and Y are wide enough to take in part of the neighbours' states, so their weight in the filled states and at the Fermi level can be too high.", "These states are calculated without spin–orbit coupling, which would split Au 5d and Te 5p."], "caution": "The crystal's structure or ground state is in some doubt; see the notes after the results.", "values": {"filled_shells": {"Y 4d": {"electrons_per_atom": 1.9, "centre_eV": null, "lower_mark_eV": null, "upper_mark_eV": -1.4}, "Au 5d": {"electrons_per_atom": 9.7, "centre_eV": -4.54, "lower_mark_eV": -5.5, "upper_mark_eV": -2.6}, "Te 5s": {"electrons_per_atom": 1.8, "centre_eV": -11.47, "lower_mark_eV": -12.1, "upper_mark_eV": -9.0}, "Te 5p": {"electrons_per_atom": 4.8, "centre_eV": -2.91, "lower_mark_eV": -5.3, "upper_mark_eV": -1.3}}, "states_at_the_fermi_level_per_eV_per_atom": 0.02, "mean_states_per_eV_per_atom_in_ranges_from_the_fermi_level": {"−1.5 to 0 eV": 0.3, "−0.3 to 0 eV": 0.026, "0 to 0.3 eV": 0.066, "0 to 1.5 eV": 0.25}, "shares_at_the_fermi_level_percent": {"Te 5p": 40, "Y 4d": 9, "Au 5d": 7, "Ca 3d": 5, "Te 5s": 1, "the rest": 37}, "states_at_the_fermi_level_per_eV_per_atom_of_its_element": {"Ca 3d": 0.006, "Y 4d": 0.011, "Au 5d": 0.008, "Te 5s": 0.0, "Te 5p": 0.016}}, "structure": {"cell": {"a": 19.952, "b": 4.228, "c": 8.573, "beta": 101.13}, "sites": [["Ca", "4i", 0.1183, 0, 0.5715], ["Y", "4i", 0.1608, 0, 0.0915], ["Au", "4i", 0.446, 0, 0.7869], ["Te", "2a", 0, 0, 0], ["Te", "2d", 0, 0.5, 0.5], ["Te", "4i", 0.3138, 0, 0.6417], ["Te", "4i", 0.3232, 0, 0.1544]], "relaxed_in": "r²SCAN+rVV10", "starting_structure": "a calculated one from the Open Quantum Materials Database"}, "ground_state": {"method": "r²SCAN+rVV10", "program": "our DFT code", "energy_above_hull_meV_per_atom": 79, "magnetic_order": "none"}, "notes_on_the_results": {"notes": ["Part of Y 4d lies far down, among the s bands, which pull its lower mark down to −9.6 eV, and can pull its centre too, which comes out at −3.42 eV, so neither is given as a value.", "Within 1.5 eV of the Fermi level the density of states, per eV and atom and averaged over about 0.1 eV, is highest (0.79) at the lower end of that range. Within 1.5 eV of the Fermi level it is lowest (0.011) at −0.05 eV.", "The remaining notes are on the crystal's structure and ground state.", "The ground state's bands, in r²SCAN+rVV10, touch or overlap only slightly, and that functional can close a real gap."]}, "run_times": {"this_property": ["Our DFT code, r²SCAN+rVV10 single point with density of states, 2 runs (12 atoms, 405 k-points, 2,048-point k-mesh for the density of states): 2.9 to 3.4 min each on 16 vCPUs (Intel Xeon).", "Of these, the runs added for the analysis of the shells (methods run: r²SCAN+rVV10) used 55 vCPU-minutes.", "Of these, the runs added for the analysis of the Fermi level (methods run: r²SCAN+rVV10) used 46 vCPU-minutes.", "A calculation may also rest on runs that weren't added for it."]}}